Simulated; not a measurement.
{"formula": "PdPt2Al2", "space_group": "P4/mbm", "property": "Bader charges", "method": {"name": "r²SCAN, with Bader's analysis of the density", "program": "our DFT code", "known_error": "In our tests on over 100 crystals, our DFT code's and VASP's mean charges of an element differed by 0.01 e in the median, and by about 0.3 e at most, in perchlorates, where our DFT code's match a calculation with all the electrons."}, "notes": ["A Bader charge is not an oxidation state: in a salt it's usually smaller, and in an alloy it also counts how the atoms share the space.", "Our own script averages the atoms' charges, and gives any maximum of the density on a bond between two like atoms of a non-metal or metalloid to those atoms.", "Electrons between the atoms, as in an electride, count as an atom's unless the density has a maximum there.", "The values leave out spin–orbit coupling."], "structure": {"cell": {"a": 7.326, "c": 2.79}, "sites": [["Pd", "2a", 0, 0, 0], ["Pt", "4g", 0.1381, 0.6381, 0], ["Al", "4h", 0.3393, 0.8393, 0.5]], "relaxed_in": "r²SCAN", "starting_structure": "a calculated one from the Alexandria database"}, "values": {"mean_charges_e": {"Pd": -0.19, "Pt": -2.06, "Al": 2.16}, "mean_basin_volumes_Å3": {"Pd": 17.5, "Pt": 23.5, "Al": 5.2}}, "ground_state": {"method": "r²SCAN", "program": "our DFT code", "energy_above_hull_meV_per_atom": 68, "magnetic_order": "none"}, "run_times": {"this_property": ["Our DFT code, r²SCAN single point with Bader charges (10 atoms, 576 k-points): 39 s on 4 vCPUs (Intel Xeon)."]}}